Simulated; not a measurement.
{"material": "amorphous Ca₀.₈B₀.₂O₁.₁ on GaN", "family": "amorphous insulators on GaN and silicon carbide", "design": {"channel": "GaN", "host": "Ca", "guest": "B", "share": 0.2, "nitrogen": 0}, "what": "one cell of amorphous Ca₀.₈B₀.₂O₁.₁", "formula": "Ca48B12O66", "method": "Quenched from the melt with the learned potential PET-MAD, which also gave the vibrations, and relaxed with its cell in r²SCAN (our DFT code). The gap with vibrations is from one snapshot, so its difference from the gap at rest is noisy. A gap is at Γ. It passes over one filled level for every 20 anions, and up to as many empty ones that are spread over fewer than ten atoms. The optical permittivity is from r²SCAN in VASP.", "check_against_measurements": {"summary": "Barriers for holes were compared with 18 photoemission values from three groups, mostly of simple oxides on GaN. A change of insulator within one group's values was 0.63 eV off, against 1.03 eV for predicting no change, but among the metal oxides alone it was hardly better than predicting no change. Barriers for electrons failed the same check (1.6 eV off, no better than no change), and oxynitrides, the interface's own dipole and the other properties are unchecked.", "properties": {"barrier for holes": {"bar": "missed, with an error in a change of 0.63 eV, where 0.5 was allowed and predicting no change gives 1.03", "least_change_taken_as_resolved": "0.65 eV"}}, "failed": {"barrier for electrons": "an error in a change of 1.63 eV, against a bar of 0.50 and 1.60 for predicting no change"}}, "known_limit": "Against 12 measured cases on GaN and SiC, ten of this method's conduction edges were within about 0.8 eV, as often high as low. MgO's was about 3 eV too low, and that of an oxide of Al and Ti 1.5 eV too high. So a change in the barrier for electrons between insulators was no better than predicting none.", "caveats": ["By our own rule, a cell is partly crystallised if its cations' strongest Bragg peak is over half a perfect crystal's. Glassy ones have 0.15 to 0.4 of it, and some lie between.", "The hybrid's gaps of these glasses can miss those of real films by about 2 eV either way. Silica's is 9.9 eV against a measured 8.9 (Afanas'ev and Stesmans, 2000), and MgO's barriers on GaN are 2.3 eV for holes and 0.1 for electrons, against a measured 1.2 and 2.8 (Supardan and colleagues, 2019)."], "quench_ps": 14.4, "partly_crystallised": false, "density_g_cm3": 2.823, "optical_permittivity_zz": 3.044, "gap_ev": {"r2scan": 3.421, "hse06": 4.404, "dielectric_dependent_pbe0": 5.817, "dielectric_dependent_pbe0_with_vibrations": 5.449}, "cations": {"B": {"anions_around": 3.0, "median_bond_angstrom": 1.381}, "Ca": {"anions_around": 5.667, "median_bond_angstrom": 2.371}}, "largest_force_left_ev_angstrom": 0.225, "structure_from_learned_potential": {"lattice_angstrom": [[12.422, 0.0, 0.0], [0.0, 12.422, 0.0], [0.0, 0.0, 12.422]], "sites_fractional": [["Ca", 0.1066, 0.5908, 0.6456], ["O", 0.5965, 0.6374, 0.5742], ["Ca", 0.7308, 0.8896, 0.1513], ["O", 0.4518, 0.4039, 0.4934], ["Ca", 0.5983, 0.9969, 0.3344], ["Ca", 0.5078, 0.2896, 0.3605], ["Ca", 0.1585, 0.328, 0.7616], ["Ca", 0.395, 0.2419, 0.9624], ["B", 0.1919, 0.2383, 0.031], ["O", 0.8379, 0.8088, 0.4765], ["O", 0.4543, 0.6574, 0.1413], ["O", 0.4083, 0.0355, 0.9614], ["Ca", 0.8968, 0.6895, 0.3554], ["B", 0.1132, 0.9426, 0.4793], ["O", 0.3865, 0.8204, 0.6814], ["B", 0.7999, 0.1237, 0.9549], ["O", 0.8598, 0.1953, 0.013], ["Ca", 0.9961, 0.9138, 0.9319], ["O", 0.1733, 0.5986, 0.0547], ["B", 0.0372, 0.1806, 0.399], ["O", 0.6185, 0.8162, 0.2843], ["O", 0.9416, 0.7695, 0.0285], ["O", 0.639, 0.5201, 0.9409], ["Ca", 0.218, 0.7364, 0.4242], ["O", 0.461, 0.2357, 0.7963], ["O", 0.5502, 0.4295, 0.2338], ["B", 0.0056, 0.4859, 0.829], ["O", 0.7599, 0.1562, 0.856], ["O", 0.7078, 0.7174, 0.0845], ["O", 0.0502, 0.6473, 0.46], ["O", 0.9386, 0.5305, 0.903], ["Ca", 0.7023, 0.1649, 0.1464], ["Ca", 0.9949, 0.1562, 0.1262], ["O", 0.4852, 0.858, 0.9503], ["O", 0.6601, 0.4857, 0.7521], ["O", 0.9324, 0.6421, 0.1713], ["B", 0.6579, 0.4039, 0.2232], ["Ca", 0.7752, 0.1889, 0.3941], ["O", 0.0561, 0.7371, 0.7338], ["O", 0.3574, 0.9071, 0.0913], ["O", 0.581, 0.0374, 0.1456], ["O", 0.9265, 0.96, 0.7741], ["Ca", 0.6599, 0.7514, 0.4489], ["O", 0.2109, 0.2626, 0.9236], ["Ca", 0.9723, 0.3249, 0.5802], ["Ca", 0.4023, 0.0757, 0.1784], ["O", 0.9821, 0.5102, 0.3484], ["Ca", 0.0707, 0.6739, 0.92], ["Ca", 0.6311, 0.6385, 0.2282], ["O", 0.579, 0.0055, 0.7741], ["Ca", 0.4031, 0.0579, 0.7648], ["O", 0.0826, 0.913, 0.3768], ["Ca", 0.375, 0.5037, 0.2007], ["O", 0.6139, 0.6629, 0.8185], ["Ca", 0.7283, 0.6509, 0.6783], ["Ca", 0.3129, 0.1008, 0.4207], ["Ca", 0.8144, 0.5817, 0.0348], ["Ca", 0.5864, 0.0632, 0.9553], ["O", 0.3611, 0.2159, 0.2952], ["O", 0.1744, 0.8288, 0.9337], ["O", 0.635, 0.2891, 0.6267], ["O", 0.2564, 0.1654, 0.0825], ["O", 0.7624, 0.0073, 0.5985], ["Ca", 0.593, 0.1002, 0.595], ["Ca", 0.8983, 0.9508, 0.3861], ["O", 0.0339, 0.9696, 0.5532], ["O", 0.6067, 0.1529, 0.4263], ["Ca", 0.2193, 0.0111, 0.9647], ["Ca", 0.8203, 0.4465, 0.3432], ["O", 0.0186, 0.2063, 0.2932], ["O", 0.699, 0.3128, 0.273], ["O", 0.2282, 0.023, 0.7806], ["Ca", 0.2126, 0.8471, 0.7488], ["Ca", 0.2828, 0.7368, 0.0656], ["O", 0.1409, 0.173, 0.4361], ["Ca", 0.4084, 0.9091, 0.5205], ["Ca", 0.6105, 0.4653, 0.543], ["Ca", 0.6282, 0.2939, 0.816], ["O", 0.7822, 0.0497, 0.2784], ["O", 0.5844, 0.2444, 0.0042], ["O", 0.9482, 0.1702, 0.4684], ["O", 0.3748, 0.4092, 0.0418], ["Ca", 0.4166, 0.6623, 0.5824], ["O", 0.8197, 0.2514, 0.6622], ["O", 0.1182, 0.5054, 0.8314], ["B", 0.7013, 0.9142, 0.5962], ["Ca", 0.2054, 0.4445, 0.9909], ["O", 0.2106, 0.7455, 0.238], ["Ca", 0.1001, 0.8853, 0.2001], ["Ca", 0.5601, 0.6968, 0.9972], ["O", 0.0373, 0.2058, 0.7117], ["O", 0.0669, 0.0084, 0.0678], ["Ca", 0.197, 0.2826, 0.2592], ["Ca", 0.9233, 0.0866, 0.6404], ["O", 0.2192, 0.9405, 0.512], ["O", 0.4137, 0.9794, 0.335], ["O", 0.2457, 0.3016, 0.6171], ["O", 0.2301, 0.4583, 0.2945], ["O", 0.737, 0.5948, 0.3743], ["O", 0.7236, 0.4691, 0.1639], ["O", 0.6078, 0.9129, 0.535], ["O", 0.9738, 0.4193, 0.7464], ["Ca", 0.5516, 0.4131, 0.0472], ["B", 0.4193, 0.9294, 0.0019], ["B", 0.9275, 0.7471, 0.1358], ["O", 0.7221, 0.8341, 0.6736], ["Ca", 0.4191, 0.2818, 0.6265], ["O", 0.0661, 0.4621, 0.515], ["Ca", 0.54, 0.8291, 0.7622], ["O", 0.7712, 0.0225, 0.9925], ["O", 0.7746, 0.3585, 0.5098], ["O", 0.4034, 0.0988, 0.5839], ["O", 0.1151, 0.2969, 0.0853], ["O", 0.9153, 0.8285, 0.2141], ["B", 0.0349, 0.5381, 0.4413], ["B", 0.6348, 0.553, 0.8356], ["O", 0.399, 0.7535, 0.4312], ["Ca", 0.4256, 0.81, 0.2634], ["B", 0.7424, 0.2991, 0.6008], ["Ca", 0.9084, 0.2658, 0.8263], ["Ca", 0.7561, 0.9761, 0.7967], ["Ca", 0.1112, 0.5833, 0.2212], ["Ca", 0.1786, 0.1125, 0.6288], ["Ca", 0.9378, 0.8363, 0.6399], ["Ca", 0.2623, 0.4367, 0.4822], ["O", 0.2557, 0.6005, 0.5579]]}, "structure_after_r2scan": {"lattice_angstrom": [[12.243, 0.243, -0.098], [0.243, 12.532, 0.612], [-0.098, 0.612, 11.955]], "sites_fractional": [["Ca", 0.1185, 0.5998, 0.6476], ["O", 0.6092, 0.6052, 0.6095], ["Ca", 0.7291, 0.8993, 0.1627], ["O", 0.4552, 0.3952, 0.4592], ["Ca", 0.6062, 0.9968, 0.3471], ["Ca", 0.5357, 0.2847, 0.3448], ["Ca", 0.1639, 0.3389, 0.7085], ["Ca", 0.4089, 0.2578, 0.9325], ["B", 0.1954, 0.2648, 0.9838], ["O", 0.8459, 0.7667, 0.5029], ["O", 0.4591, 0.6718, 0.1463], ["O", 0.4143, 0.0425, 0.9638], ["Ca", 0.8864, 0.6511, 0.3816], ["B", 0.1147, 0.9465, 0.4972], ["O", 0.3743, 0.8385, 0.6863], ["B", 0.823, 0.1232, 0.9555], ["O", 0.8814, 0.1823, 0.0255], ["Ca", 0.9907, 0.9251, 0.0021], ["O", 0.1718, 0.6152, 0.0371], ["B", 0.0343, 0.2228, 0.3632], ["O", 0.6213, 0.8149, 0.2949], ["O", 0.9286, 0.7582, 0.043], ["O", 0.6478, 0.5659, 0.8969], ["Ca", 0.2314, 0.7177, 0.433], ["O", 0.4974, 0.1963, 0.7884], ["O", 0.5562, 0.4452, 0.2184], ["B", 0.95, 0.5127, 0.8075], ["O", 0.7993, 0.1682, 0.8481], ["O", 0.6966, 0.7575, 0.0422], ["O", 0.0773, 0.6101, 0.4387], ["O", 0.9061, 0.602, 0.8528], ["Ca", 0.719, 0.1637, 0.1459], ["Ca", 0.027, 0.1724, 0.1492], ["O", 0.4288, 0.8535, 0.944], ["O", 0.5212, 0.4458, 0.8306], ["O", 0.9211, 0.6172, 0.1895], ["B", 0.6622, 0.4155, 0.2004], ["Ca", 0.8111, 0.165, 0.4058], ["O", 0.0879, 0.7455, 0.7227], ["O", 0.3431, 0.9216, 0.1035], ["O", 0.592, 0.039, 0.1515], ["O", 0.926, 0.9243, 0.8239], ["Ca", 0.6575, 0.7339, 0.4721], ["O", 0.2333, 0.3066, 0.881], ["Ca", 0.9352, 0.3335, 0.5731], ["Ca", 0.4139, 0.085, 0.1669], ["O", 0.9541, 0.4728, 0.4206], ["Ca", 0.0543, 0.7101, 0.9079], ["Ca", 0.6392, 0.6501, 0.2196], ["O", 0.6043, 0.9702, 0.8005], ["Ca", 0.4076, 0.0395, 0.7591], ["O", 0.1047, 0.8822, 0.4097], ["Ca", 0.3853, 0.5168, 0.203], ["O", 0.4793, 0.6393, 0.8194], ["Ca", 0.7463, 0.6055, 0.7278], ["Ca", 0.3116, 0.1328, 0.4231], ["Ca", 0.8055, 0.6111, 0.0145], ["Ca", 0.5943, 0.0753, 0.9415], ["O", 0.3886, 0.2196, 0.2756], ["O", 0.1554, 0.8558, 0.9423], ["O", 0.6325, 0.3112, 0.6168], ["O", 0.2588, 0.1901, 0.0497], ["O", 0.7817, 0.9627, 0.6185], ["Ca", 0.6249, 0.0799, 0.613], ["Ca", 0.9116, 0.903, 0.388], ["O", 0.0245, 0.9683, 0.5615], ["O", 0.6331, 0.1438, 0.4283], ["Ca", 0.2123, 0.0296, 0.9632], ["Ca", 0.8436, 0.4216, 0.299], ["O", 0.9458, 0.2595, 0.2905], ["O", 0.7032, 0.3153, 0.2399], ["O", 0.2262, 0.0472, 0.778], ["Ca", 0.2057, 0.8734, 0.7518], ["Ca", 0.2784, 0.7557, 0.0569], ["O", 0.1336, 0.1982, 0.3148], ["Ca", 0.4018, 0.9158, 0.5172], ["Ca", 0.6138, 0.4754, 0.4944], ["Ca", 0.6424, 0.2981, 0.8075], ["O", 0.7951, 0.0272, 0.293], ["O", 0.5976, 0.2524, 0.9968], ["O", 0.0128, 0.2044, 0.4748], ["O", 0.3656, 0.4114, 0.0536], ["Ca", 0.4242, 0.6531, 0.6249], ["O", 0.7898, 0.1955, 0.6005], ["O", 0.0622, 0.4881, 0.8113], ["B", 0.7118, 0.8802, 0.6322], ["Ca", 0.2144, 0.4763, 0.9535], ["O", 0.2305, 0.7468, 0.2443], ["Ca", 0.1993, 0.9289, 0.2461], ["Ca", 0.5359, 0.7084, 0.9862], ["O", 0.0208, 0.228, 0.7229], ["O", 0.0921, 0.0164, 0.1108], ["Ca", 0.2484, 0.3114, 0.2007], ["Ca", 0.8981, 0.0775, 0.7095], ["O", 0.2139, 0.9888, 0.5194], ["O", 0.3837, 0.9804, 0.3271], ["O", 0.2601, 0.2669, 0.5776], ["O", 0.2312, 0.466, 0.2834], ["O", 0.7191, 0.5823, 0.3756], ["O", 0.7255, 0.487, 0.1384], ["O", 0.6134, 0.886, 0.5706], ["O", 0.8789, 0.4458, 0.7586], ["Ca", 0.5504, 0.419, 0.0236], ["B", 0.4025, 0.9362, 0.0047], ["B", 0.9159, 0.7273, 0.1558], ["O", 0.7323, 0.7931, 0.7158], ["Ca", 0.4427, 0.2658, 0.6104], ["O", 0.0878, 0.4454, 0.5623], ["Ca", 0.5358, 0.8188, 0.7542], ["O", 0.7835, 0.0252, 0.9986], ["O", 0.7623, 0.3476, 0.4712], ["O", 0.4386, 0.088, 0.5729], ["O", 0.1, 0.3082, 0.0234], ["O", 0.8955, 0.7995, 0.2337], ["B", 0.0435, 0.5082, 0.4706], ["B", 0.5473, 0.5498, 0.84], ["O", 0.4114, 0.7503, 0.4513], ["Ca", 0.4343, 0.8088, 0.2701], ["B", 0.7244, 0.2832, 0.5617], ["Ca", 0.9518, 0.2925, 0.8725], ["Ca", 0.7604, 0.8822, 0.8779], ["Ca", 0.1199, 0.6028, 0.2197], ["Ca", 0.1434, 0.1248, 0.62], ["Ca", 0.9306, 0.8316, 0.6616], ["Ca", 0.2751, 0.4334, 0.4699], ["O", 0.2772, 0.5759, 0.5787]]}, "run_times": ["r²SCAN and HSE06 on the channel's crystal in our DFT code (4 atoms): 11 s on 16 vCPUs (Intel Xeon).", "melt, quench and vibrations of the glass with PET-MAD, 6 runs (126 atoms): 1,220 to 2,320 s each on 4 vCPUs (AMD EPYC, Intel Xeon).", "r²SCAN relaxation of the glass in our DFT code, 6 runs (126 atoms): 156 to 1,029 s each on 16 vCPUs (AMD EPYC, Intel Xeon).", "levels of the glass in our DFT code, once with HSE06 and twice with dielectric-dependent PBE0, 6 runs (126 atoms): 625 to 845 s each on 16 vCPUs (Intel Xeon).", "melt and quench of the insulator on the channel with PET-MAD, 10 runs (303 atoms): 606 to 1,333 s each on 16 vCPUs (AMD EPYC, Intel Xeon).", "r²SCAN relaxation of the stack in our DFT code, 10 runs (393 atoms): 496 to 2,220 s each on 16 vCPUs (Intel Xeon)."]}